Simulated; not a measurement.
{"formula": "NiSO4·H2O", "space_group": "C2/c", "property": "the elastic constants, and the bulk, shear and Young's moduli", "method": {"name": "small strains, starting from the crystal as relaxed in r²SCAN", "program": "VASP 6.6.1", "run_in": "r²SCAN", "as_run": ["VASP strained the relaxed crystal, in r²SCAN."], "by_quantity": ["bulk modulus: r²SCAN, Hill's mean"], "in_general": "The cell is strained slightly along each independent direction, its atoms are relaxed, and the elastic constants are read from the stresses, in the ground state's own method and magnetic order. The moduli are Hill's means for a dense polycrystal at 0 K. They say how a perfect crystal gives at first, and nothing of when it yields or breaks. Our DFT code, VASP or ABINIT gives the forces and stresses, and our own scripts fit the constants to them. Outside our DFT code they also relax the atoms, and they correct VASP's stress for its cutoff."}, "notes": ["VASP strained the relaxed crystal, in r²SCAN."], "structure": {"cell": {"a": 6.736, "b": 7.682, "c": 7.388, "beta": 116.92}, "sites": [["Ni", "4c", 0.25, 0.25, 0], ["H", "8f", 0.0878, 0.0462, 0.7037], ["S", "4e", 0, 0.411, 0.25], ["O", "4e", 0, 0.8783, 0.25], ["O", "8f", 0.0158, 0.3024, 0.0938], ["O", "8f", 0.2017, 0.4763, 0.8424]], "relaxed_in": "r²SCAN", "starting_structure": "a measured one from the Crystallography Open Database"}, "values": {"bulk_modulus_in_GPa": 71, "shear_modulus_in_GPa": 35, "Young's_modulus_in_GPa": 90}, "notes_on_the_results": {"notes": ["Elastic constants in GPa (atoms relaxed under strains of about 1%, x along a and y in the plane of a and b): C₁₁ = 174, C₁₂ = 75.2, C₁₃ = 42.9, C₂₂ = 103, C₂₃ = 35.6, C₃₃ = 100, C₄₄ = 37.3, C₅₅ = 47.1, C₆₆ = 27.2, C₁₅ = −30.8, C₂₅ = −8.6, C₃₅ = −7.8, C₄₆ = 6.0.", "A polycrystal, by Hill's mean: bulk modulus 70.7 GPa, shear modulus 35.0 GPa, Young's modulus 90.2 GPa, Poisson's ratio 0.29."]}, "run_times": {"this_calculation": ["The learned potential PET-OMat, finite-difference Hessian to precondition DFT's relaxation, 9 runs (18 atoms): 9 to 15 s each on 4 vCPUs (AMD EPYC), summing to 2.1 min.", "VASP, r²SCAN relaxation in a fixed cell for the elastic constants, 5 runs (18 atoms, 128 k-points, spin-polarised): from 13 min (2 steps) to 23 min (3 steps) on 16 vCPUs, summing to 85 min.", "VASP, r²SCAN relaxation in a fixed cell for the elastic constants, 4 runs (18 atoms, 128 k-points, spin-polarised): from 18 min (5 steps) to 46 min (6 steps) on 32 vCPUs, summing to 1.9 h.", "Together these used 83 vCPU-hours."]}}